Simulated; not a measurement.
{"material": "amorphous SiO₂/largely crystalline HfO₂ with an oxide layer of 75% V and 25% Mg", "family": "dipole layers between amorphous silica and largely crystalline hafnia", "design": {"dopant": "Mg", "codopant": "V", "share": 75}, "added_cations_1e14_per_cm2": {"Mg": 1.81, "V": 5.44}, "method": "Learned potentials made this structure. NEP89 quenched the two films, and PET-MAD relaxed them, and then, with every mass set to 25 u, melted the middle of the stack at 5000 K, held it at 3200 K for 4.5 ps, cooled it to 1400 K in 9 ps and then to 100 K, and relaxed it. r²SCAN at 500 eV (PAW, Γ point, dipole correction) then relaxed it for up to 12 steps, towards 0.12 eV/Å. Atoms tagged 0 stayed where the potentials put them, and those tagged 2 moved as one body. The undoped stacks' and crystalline oxides' values were calculated beforehand in the DFT code, with the same PAW files. A threshold shift is the vacuum step of a blank, which is the same stack with a layer of HfO₂, less this stack's.", "check_against_measurements": "This method missed its check: for six elements, differences between mean shifts were 0.32 V off, where 0.25 was allowed and predicting no change gives 0.44. That supports a large change's direction, and not its size. The other quantities are unchecked. No measured shift was compared for V.", "limits": "There is no silicon channel, gate metal or fixed charge, and the layer was put at the interface by hand. The potentials have no explicit long-range electrostatics. PET-MAD's energies favour large dipoles more than r²SCAN's do, so it probably exaggerates differences between layers. The slab's free faces can set its gap. The melt's height is fixed by an assumed volume for each oxide, which the added thickness mostly repeats.", "note": "This is one small glass. Its step scatters from glass to glass by 0.6 to 1.2 V, depending on the layer, so only the mean of many is a prediction. A state's shares are as the DFT code divides it among the atoms, and another division would give other shares.", "zero_of_the_shifts": "The blank only adds HfO₂ to HfO₂, which should shift nothing, yet its vacuum step lies 0.26 ± 0.05 V from that of the stack with no layer, for an unknown cause. So the zero of these shifts is unsure by about that much, and those from the blank were mostly more negative than the measured ones. This layer's mean shift is negative from the blank and positive from the stack with no layer, so the calculation doesn't show which way it moves a threshold.", "threshold_shift_of_all_cells_V": {"mean": -0.154, "standard_error": 0.07, "cells": 122, "mean_from_the_stack_with_no_layer": 0.121}, "r2SCAN": {"vacuum_step_hafnia_less_silica_eV": -2.69, "slab_gap_eV": 1.05, "highest_filled_state_shares": {"Si": 0.04, "O": 0.95, "Hf": 0.0, "V": 0.0, "Mg": 0.01}, "lowest_empty_state_shares": {"Si": 0.0, "O": 0.24, "Hf": 0.02, "V": 0.73, "Mg": 0.0}, "threshold_shift_V": 0.824, "largest_force_left_eV_per_angstrom": 0.085, "dopants": {"Mg": {"effective_coordination_number": 3.41, "oxygen_bond_angstrom": 1.949, "share_of_its_oxygens_on_Si": 0.67, "share_of_its_oxygens_on_Hf": 0.0}, "V": {"effective_coordination_number": 3.77, "oxygen_bond_angstrom": 1.712, "share_of_its_oxygens_on_Si": 0.22, "share_of_its_oxygens_on_Hf": 0.57}}, "Si_O_Si_bridges": 43, "oxygens_on_one_Si": 10, "O_O_bonds": 0}, "structure_from_the_learned_potentials": {"cell_angstrom": [10.5, 10.5, 29.0], "elements": "Si O O O O Si O Si O O O O O O O O Si O O O O Si Si O Si Si Si Si O O O O O O O O O Si O O O Si Si O O O Si O Si Si Si Si O O Si O O O O O O O Si Si O O Si Si O Si O O O O O O O Hf O O O O O O Hf Hf Hf Hf Hf Hf Hf O O Hf Hf Hf Hf Hf Hf Hf Hf Hf Hf O O O O O Hf O O O Hf O O Hf O O O O O O O O O O O O O Hf O O Hf O O O O O Hf O O O O O O O O V O V V O O O V O O O O O O Mg V O O V Mg O O", "tags": "0000011001100101111111111000100010000001101111100111010010010100111111102211121211121211122221211111122122122111212211122212221222112222111221121111111111111111111111111", "positions_angstrom": [[9.438, 1.567, 7.181], [3.667, 6.087, 7.34], [10.252, 8.343, 5.56], [7.912, 2.169, 7.334], [0.241, 3.894, 8.462], [3.295, 9.436, 13.833], [4.542, 2.904, 14.008], [0.986, 3.529, 7.089], [6.335, 0.138, 7.095], [7.139, 5.252, 10.962], [5.591, 7.328, 11.633], [3.45, 8.221, 8.864], [4.907, 9.695, 5.204], [1.503, 5.414, 10.104], [9.073, 8.654, 8.06], [0.092, 3.57, 18.259], [10.268, 4.462, 13.659], [7.01, 0.67, 11.248], [10.332, 5.492, 14.94], [4.334, 0.18, 14.178], [4.109, 8.016, 13.666], [6.502, 6.685, 10.454], [8.468, 1.211, 11.679], [8.8, 4.642, 13.018], [0.006, 5.156, 9.437], [6.342, 1.71, 7.45], [2.511, 9.424, 8.274], [1.383, 8.343, 5.764], [2.268, 9.758, 12.628], [2.467, 2.821, 7.211], [5.47, 8.047, 7.144], [5.261, 2.635, 6.634], [4.645, 1.94, 16.423], [9.355, 0.16, 6.4], [1.267, 4.969, 6.414], [10.402, 2.577, 6.325], [9.43, 6.233, 8.8], [3.481, 10.419, 5.615], [10.253, 1.352, 8.575], [1.64, 10.217, 9.435], [5.461, 6.436, 9.219], [2.72, 5.62, 6.094], [4.628, 3.757, 12.573], [9.732, 4.726, 10.747], [6.008, 1.898, 9.058], [4.978, 5.285, 13.08], [2.15, 5.114, 11.558], [7.583, 8.795, 5.815], [6.082, 9.27, 6.28], [5.732, 1.554, 10.643], [4.429, 6.791, 12.61], [9.184, 7.743, 9.406], [2.229, 6.995, 5.33], [9.708, 0.387, 10.97], [9.071, 9.065, 6.471], [2.196, 9.582, 5.045], [3.197, 3.864, 11.782], [1.453, 8.596, 7.37], [3.56, 4.339, 5.427], [7.668, 7.704, 10.046], [3.37, 10.364, 7.256], [10.304, 8.108, 10.458], [4.518, 7.212, 8.153], [3.714, 2.834, 6.114], [1.291, 1.881, 10.792], [8.336, 2.763, 11.231], [4.907, 1.537, 14.856], [8.379, 4.349, 11.453], [3.008, 6.458, 11.884], [0.47, 0.862, 9.922], [5.639, 2.962, 11.597], [3.457, 1.497, 5.184], [0.204, 9.732, 21.928], [3.708, 1.958, 22.137], [2.082, 3.224, 16.374], [5.589, 5.073, 16.115], [1.064, 0.87, 16.52], [7.207, 0.486, 23.517], [5.75, 0.174, 19.079], [7.202, 9.731, 21.93], [0.677, 9.148, 18.033], [7.798, 3.522, 15.031], [1.947, 3.389, 20.193], [5.454, 6.892, 23.948], [7.087, 4.49, 19.755], [3.706, 0.484, 23.516], [3.757, 4.576, 16.418], [7.212, 9.386, 19.803], [7.44, 5.398, 15.679], [1.955, 8.323, 22.413], [8.955, 3.076, 22.433], [8.953, 4.45, 23.902], [1.956, 1.636, 23.952], [1.952, 7.369, 18.482], [5.455, 8.322, 22.413], [0.042, 9.839, 19.834], [1.868, 2.374, 18.44], [9.064, 2.11, 18.497], [3.706, 4.854, 19.83], [5.223, 1.988, 18.46], [3.881, 9.677, 19.716], [7.204, 5.742, 23.527], [3.704, 5.743, 23.527], [5.444, 8.523, 20.359], [8.954, 6.891, 23.948], [5.453, 9.697, 23.88], [5.492, 5.654, 19.717], [1.953, 4.45, 23.902], [5.456, 3.074, 22.434], [3.185, 5.831, 17.837], [7.759, 5.23, 17.769], [1.38, 7.457, 16.408], [0.204, 5.742, 23.526], [5.37, 3.13, 20.267], [3.703, 4.482, 21.948], [0.206, 0.486, 23.516], [8.87, 1.563, 16.432], [7.54, 7.926, 18.454], [3.305, 1.017, 18.992], [0.204, 4.484, 21.946], [5.454, 4.45, 23.901], [7.205, 4.484, 21.947], [1.896, 8.782, 20.238], [0.205, 1.961, 22.137], [8.958, 9.695, 23.881], [1.954, 6.892, 23.946], [0.432, 1.201, 19.221], [3.705, 7.206, 22.131], [0.204, 7.205, 22.129], [8.955, 8.321, 22.413], [9.064, 8.578, 20.36], [8.958, 3.238, 20.257], [1.957, 3.074, 22.433], [8.956, 1.634, 23.955], [7.204, 7.205, 22.13], [7.207, 1.96, 22.138], [8.707, 1.25, 13.338], [9.2, 8.54, 13.225], [0.089, 4.88, 19.858], [5.458, 1.635, 23.955], [1.956, 9.697, 23.881], [3.507, 8.568, 18.209], [8.708, 5.771, 19.943], [3.7, 9.731, 21.928], [8.616, 0.297, 19.236], [6.526, 1.292, 14.866], [1.209, 7.48, 13.686], [8.465, 8.206, 14.677], [1.013, 4.815, 12.716], [1.03, 9.483, 16.281], [1.229, 2.159, 15.286], [1.945, 5.971, 20.036], [4.4, 0.76, 10.864], [10.411, 3.013, 14.445], [8.685, 6.714, 18.131], [7.54, 9.426, 15.101], [10.171, 9.25, 15.47], [2.163, 1.696, 14.095], [8.806, 7.016, 16.419], [3.764, 3.489, 18.273], [7.348, 6.829, 14.378], [2.704, 0.903, 11.58], [1.315, 6.501, 14.964], [10.471, 6.525, 18.499], [2.436, 9.443, 15.266], [8.121, 1.867, 14.908], [0.402, 8.724, 12.155], [7.107, 2.794, 18.38], [2.735, 5.537, 14.969]]}, "structure_after_r2SCAN": {"cell_angstrom": [10.5, 10.5, 29.0], "elements": "Si O O O O Si O Si O O O O O O O O Si O O O O Si Si O Si Si Si Si O O O O O O O O O Si O O O Si Si O O O Si O Si Si Si Si O O Si O O O O O O O Si Si O O Si Si O Si O O O O O O O Hf O O O O O O Hf Hf Hf Hf Hf Hf Hf O O Hf Hf Hf Hf Hf Hf Hf Hf Hf Hf O O O O O Hf O O O Hf O O Hf O O O O O O O O O O O O O Hf O O Hf O O O O O Hf O O O O O O O O V O V V O O O V O O O O O O Mg V O O V Mg O O", "tags": "0000011001100101111111111000100010000001101111100111010010010100111111102211121211121211122221211111122122122111212211122212221222112222111221121111111111111111111111111", "positions_angstrom": [[9.438, 1.567, 7.181], [3.667, 6.087, 7.34], [10.252, 8.343, 5.56], [7.912, 2.169, 7.334], [0.241, 3.894, 8.462], [3.195, 9.224, 13.685], [4.329, 2.766, 13.883], [0.986, 3.529, 7.089], [6.335, 0.138, 7.095], [7.082, 5.139, 10.831], [5.591, 7.21, 11.615], [3.45, 8.221, 8.864], [4.907, 9.695, 5.204], [1.459, 5.421, 10.071], [9.073, 8.654, 8.06], [-0.144, 3.29, 17.938], [10.17, 4.265, 13.488], [6.932, 0.53, 11.126], [10.234, 5.237, 14.81], [4.19, 0.005, 13.944], [4.058, 7.837, 13.617], [6.496, 6.616, 10.406], [8.389, 1.077, 11.511], [8.687, 4.498, 12.892], [-0.022, 5.15, 9.412], [6.342, 1.71, 7.45], [2.511, 9.424, 8.274], [1.383, 8.343, 5.764], [2.173, 9.511, 12.476], [2.467, 2.821, 7.211], [5.47, 8.047, 7.144], [5.261, 2.635, 6.634], [4.49, 1.658, 16.192], [9.355, 0.16, 6.4], [1.267, 4.969, 6.414], [10.402, 2.577, 6.325], [9.43, 6.233, 8.8], [3.481, 10.419, 5.615], [10.253, 1.352, 8.575], [1.655, 10.216, 9.45], [5.451, 6.405, 9.188], [2.72, 5.62, 6.094], [4.535, 3.616, 12.459], [9.689, 4.64, 10.688], [5.974, 1.903, 9.035], [4.955, 5.114, 12.995], [2.113, 5.025, 11.483], [7.583, 8.795, 5.815], [6.082, 9.27, 6.28], [5.666, 1.441, 10.564], [4.423, 6.638, 12.552], [9.164, 7.732, 9.383], [2.229, 6.995, 5.33], [9.623, 0.243, 10.843], [9.071, 9.065, 6.471], [2.196, 9.582, 5.045], [3.149, 3.768, 11.627], [1.453, 8.596, 7.37], [3.56, 4.339, 5.427], [7.662, 7.649, 10.048], [3.37, 10.364, 7.256], [10.307, 8.075, 10.402], [4.518, 7.212, 8.153], [3.714, 2.834, 6.114], [1.183, 1.768, 10.896], [8.288, 2.635, 11.07], [4.75, 1.35, 14.621], [8.307, 4.221, 11.306], [3.002, 6.33, 11.837], [0.419, 0.806, 9.911], [5.6, 2.808, 11.57], [3.457, 1.497, 5.184], [-0.068, 9.445, 21.604], [3.436, 1.671, 21.813], [1.914, 2.997, 16.055], [5.43, 4.863, 15.884], [0.92, 0.657, 16.323], [6.935, 0.199, 23.193], [5.493, -0.115, 18.781], [6.931, 9.445, 21.606], [0.404, 8.885, 17.745], [7.681, 3.316, 14.846], [1.686, 3.104, 19.882], [5.183, 6.606, 23.624], [6.852, 4.218, 19.437], [3.434, 0.197, 23.192], [3.597, 4.345, 16.139], [6.942, 9.082, 19.466], [7.247, 5.218, 15.357], [1.683, 8.036, 22.089], [8.684, 2.789, 22.109], [8.682, 4.163, 23.578], [1.684, 1.349, 23.628], [1.717, 7.09, 18.207], [5.183, 8.036, 22.089], [-0.239, 9.57, 19.528], [1.633, 2.086, 18.112], [8.832, 1.821, 18.217], [3.458, 4.567, 19.517], [4.99, 1.71, 18.196], [3.626, 9.412, 19.4], [6.932, 5.455, 23.203], [3.432, 5.456, 23.203], [5.176, 8.234, 20.039], [8.682, 6.604, 23.624], [5.182, 9.41, 23.556], [5.253, 5.359, 19.387], [1.681, 4.163, 23.578], [5.184, 2.788, 22.11], [2.972, 5.57, 17.575], [7.584, 4.967, 17.429], [1.212, 7.253, 16.148], [-0.067, 5.455, 23.202], [5.112, 2.856, 19.972], [3.431, 4.196, 21.624], [-0.066, 0.199, 23.192], [8.696, 1.276, 16.192], [7.262, 7.624, 18.126], [3.066, 0.755, 18.708], [-0.068, 4.197, 21.622], [5.183, 4.164, 23.577], [6.934, 4.197, 21.623], [1.635, 8.492, 19.935], [-0.067, 1.674, 21.813], [8.686, 9.408, 23.557], [1.682, 6.605, 23.622], [0.186, 0.928, 18.941], [3.433, 6.919, 21.807], [-0.068, 6.918, 21.805], [8.683, 8.034, 22.089], [8.795, 8.277, 20.036], [8.715, 2.971, 19.956], [1.685, 2.788, 22.109], [8.684, 1.348, 23.631], [6.933, 6.918, 21.806], [6.935, 1.673, 21.814], [8.627, 1.074, 13.163], [8.991, 8.447, 13.035], [-0.144, 4.588, 19.535], [5.186, 1.348, 23.631], [1.684, 9.41, 23.557], [3.224, 8.341, 17.883], [8.469, 5.497, 19.623], [3.428, 9.444, 21.604], [8.362, 0.016, 18.966], [6.361, 1.148, 14.521], [1.018, 7.294, 13.476], [8.245, 8.077, 14.471], [0.963, 4.684, 12.632], [0.879, 9.282, 16.052], [1.067, 1.906, 15.015], [1.693, 5.682, 19.755], [4.334, 0.648, 10.741], [10.275, 2.78, 14.182], [8.462, 6.448, 17.829], [7.39, 9.317, 15.002], [10.055, 9.101, 15.179], [2.01, 1.431, 13.844], [8.632, 6.833, 16.128], [3.525, 3.213, 17.97], [7.106, 6.73, 14.138], [2.62, 0.609, 11.382], [1.178, 6.285, 14.723], [10.246, 6.248, 18.193], [2.336, 9.243, 15.107], [7.966, 1.66, 14.685], [0.293, 8.647, 12.103], [6.872, 2.523, 18.105], [2.651, 5.393, 14.735]]}, "run_times": ["melt and quench of 2 cells with the learned potential PET-MAD, 64 runs (169 atoms): 4,422 to 5,879 s each on 4 vCPUs (AMD EPYC).", "r²SCAN relaxation, 128 runs (169 atoms): 109 to 1,428 s each on 16 vCPUs (AMD EPYC, Intel Xeon).", "HSE06 single point, 4 runs (169 atoms): 686 to 1,022 s each on 16 vCPUs (AMD EPYC)."]}